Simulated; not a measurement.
{"subject": "Segregation of Al in place of Si to the coincidence interface of Si-terminated CoSi2(111) with Ru(0001)", "series": ["Guests in place of Si at the coincidence interface of Si-terminated CoSi2(111) with Ru(0001), in which the guest changes", "Al in place of Si at the interfaces of CoSi2 (fluorite), in which the other material or the faces that meet changes"], "method": "Plane-wave PAW r²SCAN, at a cutoff of 510 eV, with no spin–orbit coupling, zero-point energy or entropy. The periodic cell has 157 sites and one guest for every 0.86 nm² of the interface, 9.9 Å from its images. Its size is fixed, and its second interface, whose atoms are held, is 15.3 Å away across the CoSi2. The learned potential PET-MAD proposed forms at the interface from 48 starts. r²SCAN relaxed 6 of those forms, mostly the likeliest to be lowest. The perfect crystal, in a cell of 96 sites, was searched likewise. Throughout, the perfect crystal included, the guest replaces one Si atom. It may prefer another sort of site, which isn't compared here. A guest beside a vacancy wasn't tried, and a large one may lie lower there. Nor was it tried on the sites of the Ru or inside that, where it may lie lower. Relaxations ran to 0.015 eV/Å, looser than the program's default, on 4 k-points with a Gaussian smearing of 0.25 eV. Each energy is a single point on 27 k-points, at a smearing of 0.15 eV, with a search for lower electronic states, extrapolated to no smearing. In those the program solves a few k-points and interpolates to the rest, which isn't its default, and the search's trials take a coarser mesh. The other cells' meshes are about as dense. The other methods are such single points on r²SCAN's lowest structures, scaled to their own volume of CoSi2: PBEsol (390 eV, lengths × 0.9993) and RPBE (390 eV, lengths × 1.0144). Neighbours are an element's atoms up to 1.25 times as far as its nearest. A segregation energy is a form's energy less that of the guest's lowest form in the perfect crystal, so a negative one means that the interface binds it. Whether the guest would dissolve or precipitate isn't tested.", "known_errors": "In our tests on 6 cases at interfaces, twice the area moved the lowest segregation energy by 0.04 eV on average (8% of the mean size, and at most 0.11 eV), and the change in the work of separation by 0.07 eV on average (8% of the mean size, and at most 0.18 eV). Harder searches on other potentials found a form over 0.05 eV lower, in the bulk or at the interface, in none of 20 random cases, and on the faces in 4 of 20. None of those tests had a compound wire or SiO2. ", "lab_check": "Too few measurements could be compared to pass or fail our segregation energies at interfaces. Against the only one, a loosely measured enthalpy at Al's interface with Al₂O₃, r²SCAN bound the guest too weakly, by 57% of the measured size.", "clean_interface": {"method": "r²SCAN", "surface_cells_of_wire_and_partner": [7, 13], "angle_between_their_shortest_lattice_vectors_deg": 5.2, "wire_strain_percent": 0, "partner_principal_strains_percent": [2.0, 2.0], "wire_thickness_A": 15.3, "partner_thickness_A": 8.5, "wire_atoms_in_a_full_layer": 21, "wire_atoms_added_at_the_interface": 0, "wires_outer_layers": [{"atoms": 21, "spacing_from_the_partners_first_layer_A": 2.6}], "pairs_across_the_interface": {"Co-Ru": {"shortest_A": 2.7, "within_3.26_A": {"pairs_per_nm2": 17.5, "mean_A": 2.77}}, "Si-Ru": {"shortest_A": 2.28, "within_3.08_A": {"pairs_per_nm2": 29.2, "mean_A": 2.61}}}, "a_layer_of_the_wire": "It has 3 planes, over which its values are means. The outermost plane is 1.89 Å from the partner's first layer.", "work_of_separation_J_m2": 3.85, "work_of_parting_one_layer_within_the_wire_J_m2": 3.13, "found_by": "learned potentials' searches over translations and the number of the wire's formula units, with the lowest forms relaxed in r²SCAN. The orientation and termination were chosen, and the interface was kept sharp."}, "in_the_perfect_crystal": [{"form": "in place of Si", "r²SCAN": {"site_without_the_guest": {"neighbours": "4 Co at a mean 2.30 Å and 6 Si at a mean 2.66 Å", "Voronoi_volume_A3": 13.5}, "guest_to_neighbours_A": {"Co": [2.37, 2.37, 2.37, 2.37], "Si": [2.65, 2.66, 2.66, 2.66, 2.66, 2.66]}, "guest_Voronoi_volume_A3": 13.9, "largest_move_of_the_host_A": 0.07, "guest_Bader_charge_e": 2.2}}], "at_the_interface": [{"form": "in place of Si, 2.4 Å from the plane", "such_places_per_nm2": 1.17, "r²SCAN": {"site_without_the_guest": {"neighbours": "4 Co at a mean 2.30 Å, 6 Si at a mean 2.69 Å and 1 Ru at a mean 2.79 Å", "Voronoi_volume_A3": 13.0}, "guest_to_neighbours_A": {"Co": [2.34, 2.39, 2.39, 2.39], "Si": [2.62, 2.62, 2.62, 2.75, 2.75, 2.75], "Ru": [2.73]}, "guest_Voronoi_volume_A3": 13.4, "largest_move_of_the_host_A": 0.08, "guest_Bader_charge_e": 2.19, "segregation_energy_eV": -0.35}}, {"form": "in place of Si, 2.4 Å from the plane (the roomiest site)", "such_places_per_nm2": 3.5, "r²SCAN": {"site_without_the_guest": {"neighbours": "4 Co at a mean 2.34 Å and 6 Si at a mean 2.66 Å", "Voronoi_volume_A3": 13.6}, "guest_to_neighbours_A": {"Co": [2.38, 2.4, 2.43, 2.48], "Si": [2.6, 2.62, 2.65, 2.65, 2.7, 2.75]}, "guest_Voronoi_volume_A3": 14.1, "largest_move_of_the_host_A": 0.1, "guest_Bader_charge_e": 2.17, "segregation_energy_eV": -0.32}}, {"form": "in place of Si, 2.5 Å from the plane", "such_places_per_nm2": 3.5, "r²SCAN": {"site_without_the_guest": {"neighbours": "4 Co at a mean 2.32 Å and 6 Si at a mean 2.60 Å", "Voronoi_volume_A3": 13.0}, "guest_to_neighbours_A": {"Co": [2.31, 2.35, 2.35, 2.54], "Si": [2.51, 2.52, 2.57, 2.66, 2.67, 2.68]}, "guest_Voronoi_volume_A3": 13.5, "largest_move_of_the_host_A": 0.13, "guest_Bader_charge_e": 2.22, "segregation_energy_eV": -0.07}}, {"form": "in place of Si, 0.9 Å from the plane (the tightest site)", "such_places_per_nm2": 3.5, "r²SCAN": {"site_without_the_guest": {"neighbours": "3 Co at a mean 2.27 Å, 3 Ru at a mean 2.51 Å and 3 Si at a mean 2.64 Å", "Voronoi_volume_A3": 12.4}, "guest_to_neighbours_A": {"Co": [2.29, 2.35, 2.37], "Ru": [2.42, 2.51, 2.71, 2.98], "Si": [2.52, 2.62, 2.75]}, "guest_Voronoi_volume_A3": 12.9, "largest_move_of_the_host_A": 0.09, "guest_Bader_charge_e": 2.09, "segregation_energy_eV": 0.23}}, {"form": "in place of Si, 1.0 Å from the plane", "such_places_per_nm2": 3.5, "r²SCAN": {"site_without_the_guest": {"neighbours": "3 Co at a mean 2.28 Å, 3 Ru at a mean 2.62 Å and 3 Si at a mean 2.63 Å", "Voronoi_volume_A3": 13.1}, "guest_to_neighbours_A": {"Co": [2.28, 2.3, 2.46], "Ru": [2.34, 2.77, 2.87], "Si": [2.51, 2.65, 2.71]}, "guest_Voronoi_volume_A3": 13.7, "largest_move_of_the_host_A": 0.09, "guest_Bader_charge_e": 2.07, "segregation_energy_eV": 0.27}}, {"form": "in place of Si, 0.9 Å from the plane", "such_places_per_nm2": 1.17, "r²SCAN": {"site_without_the_guest": {"neighbours": "3 Co at a mean 2.29 Å, 3 Ru at a mean 2.46 Å and 3 Si at a mean 2.72 Å", "Voronoi_volume_A3": 13.1}, "guest_to_neighbours_A": {"Co": [2.35, 2.35, 2.35], "Ru": [2.52, 2.52, 2.52], "Si": [2.69, 2.7, 2.7]}, "guest_Voronoi_volume_A3": 13.7, "largest_move_of_the_host_A": 0.08, "guest_Bader_charge_e": 2.1, "segregation_energy_eV": 0.42}}], "lowest_form": {"segregation_energy_eV": {"r²SCAN": -0.35, "PBEsol": -0.28, "RPBE": -0.27}, "agreement": "The methods agree on the sign. In r²SCAN, PBEsol and RPBE the interface binds the guest. They span 0.08 eV, or 23% of the largest."}, "cohesion": {"method": "The cell is parted between its two materials by 13 Å of vacuum, with a dipole correction, and relaxed. The change in the work of separation is the guest's energy on the faces less that in its lowest form at the interface (Rice and Wang's measure), so a positive one strengthens it and a negative one embrittles it. This is ideal brittle parting, with no plasticity, and it matters only as far as the guest gathers there. r²SCAN relaxed 6 forms on the faces, all but one from the potential. The two materials stay joined at the cell's second interface.", "lab_check": "This sort missed its lab check, of the sign of a guest's effect on adhesion. With the guest in the lowest form that counted on either face, r²SCAN (in some cases r²SCAN+rVV10) had the right sign in 12 of 13 cases where it lowers a measured adhesion, and in 6 of 11 where it raises one (3 of 11 before we found values on oxides' faces unsound, and stopped counting them). With the guest kept on the wire's face those were 9 of 13 and 9 of 11. Most of the measurements are loose, and a bare face can be far more reactive than a real one.", "with_the_guest_on_the_face_of_the_wire": {"form": "in place of Si, 2.9 Å beneath the outermost plane of the face of CoSi2", "r²SCAN": {"site_without_the_guest": {"neighbours": "4 Co at a mean 2.31 Å and 6 Si at a mean 2.65 Å", "Voronoi_volume_A3": 13.5}, "guest_to_neighbours_A": {"Co": [2.38, 2.38, 2.38, 2.38], "Si": [2.63, 2.63, 2.64, 2.67, 2.67, 2.68]}, "guest_Voronoi_volume_A3": 13.9, "largest_move_of_the_host_A": 0.12, "guest_Bader_charge_e": 2.21, "change_in_work_function_eV": 0.0, "segregation_energy_eV": -0.05}, "change_in_work_of_separation_eV_per_guest": {"r²SCAN": 0.31, "PBEsol": 0.24, "RPBE": 0.24}, "at_this_coverage": {"r²SCAN": {"J_m2": 0.06, "percent_of_the_clean_work": 1.5}}, "agreement": "The methods agree on the sign. In r²SCAN, PBEsol and RPBE it raises the work of separation of the interface. They span 0.07 eV, or 23% of the largest."}, "with_the_guest_on_the_face_of_the_other_material": {"form": "1.8 Å beyond the outermost plane of the face of Ru, with one Si site left empty on the other face", "r²SCAN": {"site_without_the_guest": {"neighbours": "3 Co at a mean 2.27 Å and 3 Si at a mean 2.60 Å"}, "guest_to_neighbours_A": {"Ru": [2.46, 2.46, 2.47]}, "largest_move_of_the_host_A": 0.12, "guest_Bader_charge_e": 1.13, "change_in_work_function_eV": -0.23, "segregation_energy_eV": 0.53}, "change_in_work_of_separation_eV_per_guest": {"r²SCAN": 0.88, "PBEsol": 0.87, "RPBE": 0.77}, "at_this_coverage": {"r²SCAN": {"J_m2": 0.16, "percent_of_the_clean_work": 4.3}}, "agreement": "The methods agree on the sign. In r²SCAN, PBEsol and RPBE it raises the work of this parting, which isn't the easiest. They span 0.11 eV, or 12% of the largest."}, "notes_on_the_results": {"doubts": ["The clean CoSi2 parts more easily within itself, so this isn't where the joint would break, and its own atoms may also gain by staying on the other face."]}}, "structure": {"about": "The lowest form at the interface, relaxed in r²SCAN, in Å, from the guest outwards. The interface is normal to z.", "cell": [[9.396, 3.255, 0.0], [-7.517, 6.51, 0.0], [5.638, -1.085, 23.791]], "atoms": "Al 0.00 0.00 0.00; Co 0.00 0.00 -2.34; Co -0.08 2.17 0.99; Co 1.93 -1.01 0.99; Co -1.84 -1.16 0.99; Si -0.03 2.16 -1.49; Si -1.86 -1.10 -1.49; Si 1.88 -1.06 -1.49; Ru 0.00 0.00 2.73; Si 0.11 -2.33 1.45; Si -2.08 1.07 1.45; Si 1.97 1.26 1.45; Si 1.86 -3.20 -0.14; Si -3.70 -0.01 -0.14; Si 1.84 3.21 -0.14; Si -1.90 -3.27 -0.01; Si 3.78 -0.01 -0.01; Si -1.88 3.28 -0.01; Si -0.03 -2.16 -3.11; Si -1.85 1.11 -3.11; Si 1.89 1.05 -3.11; Ru 1.10 2.53 3.36; Ru -2.74 -0.32 3.36; Ru 1.64 -2.22 3.36; Ru -1.51 2.28 3.40; Ru 2.73 0.16 3.40; Ru -1.22 -2.44 3.40; Co 0.05 -4.38 0.55; Co 3.77 2.23 0.55; Co -3.81 2.15 0.55; Co -1.92 -3.25 -2.29; Co -1.85 3.29 -2.29; Co 3.78 -0.04 -2.30; Co -3.72 -0.03 -2.39; Co 1.88 -3.21 -2.39; Co 1.84 3.24 -2.39; Si 0.23 4.31 1.43; Si 3.62 -2.36 1.43; Si -3.85 -1.96 1.43; Si 0.00 0.00 -4.63; Si -3.76 2.17 -1.67; Si 3.76 2.17 -1.68; Si 0.00 -4.34 -1.68; Si -3.77 -2.19 -3.13; Si 3.79 -2.17 -3.13; Si -0.02 4.36 -3.13; Ru -0.12 1.54 5.45; Ru -1.27 -0.87 5.45; Ru 1.40 -0.67 5.45; Ru 3.91 2.68 3.25; Ru 0.37 -4.72 3.25; Ru -4.28 2.04 3.25; Co 1.87 1.08 -5.40; Co 0.00 -2.16 -5.40; Co -1.87 1.08 -5.40; Co 5.64 -1.08 1.12; Si 5.64 -1.09 -1.44; Si -5.64 1.08 1.45; Si -1.88 3.26 -4.63; Si 3.76 0.00 -4.63; Si -1.88 -3.26 -4.63; Ru 4.43 -1.97 3.52; Si 1.87 3.25 -4.68; Si -3.75 -0.01 -4.68; Si 1.88 -3.25 -4.68; Ru -2.88 1.32 5.41; Ru 2.59 1.83 5.41; Ru 0.30 -3.17 5.41; Ru 5.47 0.40 3.52; Si -5.64 1.09 -3.13; Si -1.87 -1.09 -6.20; Si 0.00 2.17 -6.20; Si 1.88 -1.08 -6.20; Ru 1.08 4.09 5.43; Ru -4.08 -1.12 5.43; Ru 3.01 -2.98 5.43; Ru 4.13 -0.41 5.52; Co -0.01 4.34 -5.43; Co -3.75 -2.18 -5.43; Co 3.77 -2.16 -5.43; Si -3.75 2.17 -6.15; Ru 0.00 0.00 7.61; Ru -5.64 1.08 5.36; Co -5.64 1.08 -5.41; Si 1.85 1.08 -7.69; Si -1.86 1.06 -7.70; Si 0.01 -2.15 -7.70; Ru -1.13 -2.45 7.55; Ru -1.55 2.20 7.55; Ru 2.68 0.25 7.55; Ru 7.01 -1.69 3.52; Ru 1.17 2.50 7.57; Ru -2.75 -0.24 7.57; Ru 1.59 -2.26 7.57; Si -5.64 -1.09 -6.15; Si 5.64 -1.09 -6.22; Ru 5.81 -2.73 5.52; Co -0.03 2.13 -8.54; Co 1.87 -1.04 -8.53; Co -1.83 -1.10 -8.54; Si -0.03 4.31 -7.72; Si 3.75 -2.13 -7.72; Si -3.72 -2.19 -7.72; Ru 4.30 -2.05 7.46; Ru 6.97 -0.12 5.52; Ru 0.49 -4.76 7.53; Ru 3.88 2.80 7.53; Ru -4.37 1.96 7.53; Ru 5.47 0.55 7.46; Si 0.00 0.00 -9.38; Co -3.72 2.20 -8.43; Si -5.64 1.08 -7.69; Ru -0.15 1.66 9.73; Ru -1.36 -0.96 9.73; Ru 1.51 -0.70 9.73; Si -3.76 0.00 -9.14; Si -7.52 2.18 -6.15; Si 3.76 -0.02 -9.34; Si -1.90 -3.24 -9.34; Si -1.86 3.27 -9.34; Ru -2.90 1.40 9.62; Ru 2.66 1.81 9.62; Ru 0.24 -3.21 9.62; Co -5.63 -1.13 -8.43; Co 5.64 -1.09 -8.55; Ru 4.27 -0.48 9.47; Ru 7.14 -1.76 7.46; Ru 3.10 -2.98 9.58; Si 0.00 2.14 -10.82; Si -1.85 -1.07 -10.82; Si 1.86 -1.07 -10.82; Ru 5.26 2.06 9.58; Si -5.64 3.26 -9.15; Ru 5.80 -2.57 9.47; Si -3.74 2.22 -10.67; Si 0.00 0.00 11.53; Co -7.56 2.19 -8.43; Ru 6.85 -0.20 9.47; Ru -5.64 1.08 10.19; Si -7.51 0.00 -9.15; Co -3.79 0.05 -11.37; Si -3.54 -0.01 11.52; Si 1.77 3.07 11.52; Si 1.78 -3.07 11.52; Si 3.55 0.07 11.55; Si -5.60 -1.13 -10.67; Si 5.64 -1.09 -10.81; Co -1.80 3.32 -11.78; Co 3.78 -0.10 -11.78; Co -1.98 -3.23 -11.78; Ru 8.55 -2.33 9.58; Co -5.67 3.20 -11.37; Co 5.64 -1.09 11.85; Si -7.57 2.16 -10.67; Si 5.68 -3.48 11.55; Co -7.45 0.00 -11.37; Si 7.69 0.15 11.55"}, "run_times": ["relaxations with the learned potential PET-MAD, which propose the guest's sites, 3 runs (96 to 157 atoms): 41 to 345 s each on 16 vCPUs (AMD EPYC, Intel Xeon).", "r²SCAN relaxation, 10 runs (96 to 157 atoms): 70 to 567 s each on 8 vCPUs (AMD EPYC, Intel Xeon).", "r²SCAN single point, with a search for lower electronic states, in the DFT code, 2 runs (96 atoms): 477 to 539 s each on 8 vCPUs (AMD EPYC).", "PBEsol stresses of the perfect crystal, for its lattice, in the DFT code (3 atoms): 6 s on 16 vCPUs (AMD EPYC).", "PBEsol single point, with a search for lower electronic states, in the DFT code, 2 runs (96 atoms): 174 to 176 s each on 8 vCPUs (AMD EPYC).", "RPBE stresses of the perfect crystal, for its lattice, in the DFT code (3 atoms): 6 s on 16 vCPUs (AMD EPYC).", "RPBE single point, with a search for lower electronic states, in the DFT code, 2 runs (96 atoms): 163 to 285 s each on 8 vCPUs (AMD EPYC).", "r²SCAN single point, with a search for lower electronic states, in the DFT code, 8 runs (157 atoms): 788 to 2,187 s each on 16 vCPUs (AMD EPYC, Intel Xeon).", "PBEsol single point, with a search for lower electronic states, in the DFT code, 4 runs (157 atoms): 28 to 39 s each on one H100.", "PBEsol single point, with a search for lower electronic states, in the DFT code (157 atoms): 26 s on one H200.", "RPBE single point, with a search for lower electronic states, in the DFT code, 4 runs (157 atoms): 28 to 32 s each on one H100.", "RPBE single point, with a search for lower electronic states, in the DFT code (157 atoms): 28 s on one H200.", "r²SCAN relaxation (157 atoms): 15 s on one H200.", "r²SCAN relaxation, 7 runs (157 atoms): 13 to 25 s each on one H100.", "r²SCAN single point, with a search for lower electronic states, in the DFT code, 3 runs (157 atoms): 77 to 90 s each on one H100.", "PBEsol single point, with a search for lower electronic states, in the DFT code (157 atoms): 888 s on 16 vCPUs (Intel Xeon).", "RPBE single point, with a search for lower electronic states, in the DFT code (157 atoms): 1,054 s on 16 vCPUs (Intel Xeon)."]}